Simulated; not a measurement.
{"formula": "CrHfTe4", "space_group": "P2/m", "property": "one free layer's structure and bands, and the energy to peel it off the crystal", "method": {"name": "r²SCAN+rVV10", "program": "dft", "known_error": "Layers with moments or a Hubbard U are all but untested against measurement, and in our tests of r²SCAN+rVV10 on others its exfoliation energies lay within the wide scatter of measurements for three crystals and 35% under the one measurement for a fourth, and of gapless layers only graphene has been compared, whose work function it put 0.3 eV too low."}, "notes": ["Energies are for each Å² that the layer has in the crystal.", "The layer's values leave out spin–orbit coupling.", "The free layer keeps the order of spins that it has within the crystal, and no other was tried.", "r²SCAN can give a metal moments that the real one lacks, so the layer's may be false, and so may the bands that it has with them.", "The shortest contact between the crystal's layers is Te–Te.", "The layer was relaxed with about 14 Å of vacuum between its images, keeping its symmetry, and wasn't tested for distortions or unstable vibrations. Its cell is converged to about 0.3% by its stress, with any steps made between relaxations in fixed cells.", "The space group and the ground state are the bulk crystal's, as are the sizes of the errors in the later notes, though their warnings about the method hold for the layer too.", "The remaining notes are on the crystal's structure and ground state.", "r²SCAN+rVV10 can give a metal moments that are too large, or that the real one lacks, and can choose the wrong order."], "caution": "The crystal's structure or ground state is in some doubt; see the notes after the results.", "values": {"exfoliation_energy_meV_per_Å2": 20.6, "exfoliation_energy_meV_per_atom": 90, "layer_band_gap_eV": 0.0, "layer_states_at_fermi_level_per_eV_per_atom": 0.28, "layer_work_function_eV": 5.42, "layer_magnetic_order": "ferromagnetic", "layer_net_moment_μB_per_formula_unit": 2.68, "layer_thickness_between_outermost_nuclei_Å": 3.55, "layer_strain_when_freed_percent": {"least": -2.0, "greatest": -1.2}, "layer_spacing_in_the_crystal_Å": 6.56, "shortest_contact_between_layers_Å": 3.89}, "structure": {"free_layer": {"layer_group_in_its_standard_setting": "p2/m11", "cell": {"a": 3.861, "b": 6.524, "gamma": 90.0}, "columns": ["element", "x", "y", "height_Å", "moment_within_its_sphere_μB"], "atoms": [["Cr", 0.0, 0.0, 0.0, 3.02], ["Hf", 0.5, 0.5, 0.0, 0.01], ["Te", 0.0, 0.3238, -1.776, -0.07], ["Te", 0.5, 0.8496, -1.695, -0.11], ["Te", 0.5, 0.1504, 1.695, -0.11], ["Te", 0.0, 0.6762, 1.776, -0.07]], "relaxed_in": "r²SCAN+rVV10"}, "bulk_crystal": {"cell": {"a": 6.657, "b": 3.909, "c": 6.564, "beta": 90.5}, "sites": [["Cr", "1a", 0, 0, 0], ["Hf", "1e", 0.5, 0.5, 0], ["Te", "2m", 0.3222, 0, 0.7358], ["Te", "2n", 0.1532, 0.5, 0.2487]], "relaxed_in": "r²SCAN+rVV10", "starting_structure": "a calculated one, made by putting other elements into a structure from the Materials Project or the Crystallography Open Database and relaxing it with the learned potential PET-OMat"}}, "ground_state": {"method": "r²SCAN+rVV10", "program": "dft", "energy_above_hull_meV_per_atom": 31, "magnetic_order": "ferromagnetic", "kind_of_order_is_decided_in_this_method": false}, "notes_on_the_results": {"notes": ["The remaining notes are on the crystal's structure and ground state.", "The magnetic order is undecided, since the lowest states are too close to rank with confidence."]}, "run_times": {"this_property": ["r²SCAN+rVV10 single point, 2 runs (6 atoms, spin-polarised): 51 s (126 k-points, cell with vacuum) and 2.5 min (1,260 k-points) on 4 vCPUs (AMD EPYC).", "r²SCAN+rVV10 relaxation in a fixed cell (6 atoms, 126 k-points, spin-polarised, cell with vacuum, 5 steps): 67 s on 4 vCPUs (Intel Xeon 6975P-C).", "r²SCAN+rVV10 relaxation in a fixed cell, 3 runs (6 atoms, 126 k-points, spin-polarised, cell with vacuum): from 45 s (4 steps) to 92 s (5 steps) on 4 vCPUs (Intel Xeon 6975P-C), summing to 3.1 min.", "r²SCAN+rVV10 single point, 2 runs (6 atoms, spin-polarised): 14 s (126 k-points, cell with vacuum) and 81 s (1,260 k-points) on 16 vCPUs (AMD EPYC).", "r²SCAN+rVV10 single point, 7 runs (6 atoms, 1,260 k-points, spin-polarised): 84 s to 3.1 min each on 4 vCPUs, summing to 16 min.", "r²SCAN+rVV10 single point with band energies (6 atoms, 126 k-points, bands at 162 k-points, spin-polarised, cell with vacuum): 29 s on 16 vCPUs (AMD EPYC).", "Together these used 2.1 vCPU-hours."]}}